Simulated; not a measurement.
{"formula": "IrSbTe", "space_group": "P2_1/c", "property": "Bader charges", "method": {"name": "r²SCAN, with Bader's analysis of the density", "program": "our DFT code", "known_error": "In our tests on over 100 crystals, our DFT code's and VASP's mean charges of an element differed by 0.01 e in the median, and by about 0.3 e at most, in perchlorates, where our DFT code's match a calculation with all the electrons."}, "notes": ["A Bader charge is not an oxidation state: in a salt it's usually smaller, and in an alloy it also counts how the atoms share the space.", "Our own script averages the atoms' charges, and gives any maximum of the density on a bond between two like atoms of a non-metal or metalloid to those atoms.", "The values leave out spin–orbit coupling."], "caution": "The crystal's structure or ground state is in some doubt; see the notes after the results.", "values": {"mean_charges_e": {"Ir": -0.62, "Sb": 0.57, "Te": 0.05}, "mean_basin_volumes_Å3": {"Ir": 21.5, "Sb": 22.4, "Te": 25.8}}, "structure": {"cell": {"a": 6.699, "b": 6.44, "c": 6.685, "beta": 104.81}, "sites": [["Ir", "4e", 0.2479, 0.0032, 0.2504], ["Sb", "4e", 0.1359, 0.1335, 0.8637], ["Te", "4e", 0.3557, 0.6291, 0.1454]], "relaxed_in": "r²SCAN", "starting_structure": "a calculated one from the Alexandria database"}, "ground_state": {"method": "r²SCAN", "program": "our DFT code", "energy_above_hull_meV_per_atom": 0, "magnetic_order": "none"}, "notes_on_the_results": {"notes": ["The remaining notes are on the crystal's structure and ground state.", "Without spin–orbit coupling, a narrow gap in r²SCAN of a compound of Sb, Te, Hg or Tl can be too wide as well as too narrow."]}, "run_times": {"this_property": ["Our DFT code, r²SCAN single point with Bader charges (12 atoms, 144 k-points): 34 s on 4 vCPUs (AMD EPYC)."]}}